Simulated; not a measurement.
{"formula": "Mg0.625Cu0.375WO4", "space_group": "P2/c", "property": "random alloy", "of": {"alloy": "Mg1-xCuxWO4", "x": 0.375}, "method": {"name": "r²SCAN on a special quasirandom cell of 96 atoms, at 0 K and without the entropy of mixing; the gap is HSE06's without spin–orbit coupling, from that cell's highest filled level to its lowest empty one", "program": "The DFT code, and icet 4.0 for the arrangement", "known_error": "In our tests on nine magnetic oxides of copper, HSE06's gap was always wider than the measured one, by 1.4 eV on average."}, "notes": ["The gap is that of one small arrangement, whose outermost levels may lie on a few atoms, so it can differ in a larger cell.", "In our tests two codes' mixing energies differed by up to 1.3 meV per atom, which here would be 0.03 eV in the interaction parameter.", "Without a U, r²SCAN's gap in a compound with moments on an open d shell can be several times too narrow, or missing.", "r²SCAN can choose the wrong magnetic order for an end member, or give one to a crystal that really has none.", "The distances are means over each shared site's 6 nearest atoms.", "The formation energy is relative to fcc Cu, hcp Mg, bcc W and O₂ molecules."], "structure": {"cell": {"a": 4.674, "b": 5.729, "c": 4.902, "beta": 91.31}, "sites": [[{"Mg": 0.625, "Cu": 0.375}, "2e", 0, 0.1679, 0.25], ["W", "2f", 0.5, 0.68, 0.25], ["O", "4g", 0.242, 0.1263, 0.5932], ["O", "4g", 0.2836, 0.3926, 0.0627]], "relaxed_in": "r²SCAN", "starting_structure": "one between the relaxed MgWO4 and CuWO4, both begun in the structure of MgWO4, which is a measured one from the Crystallography Open Database"}, "values": {"band_gap_eV": 3.25, "mixing_energy_meV_per_atom": 7.3, "interaction_parameter_eV_per_shared_site": 0.187, "formation_energy_eV_per_atom": -2.325, "net_spin_moment_μB_per_atom": 0.0, "mean_sizes_of_spin_moments_in_atomic_spheres_μB": {"Cu": 0.7}, "density_g_per_cm3": 7.27, "volume_Å3_per_atom": 10.92, "volume_above_vegards_law_percent": -0.8, "mean_nearest_neighbour_distances_Å": {"Mg–O": 2.1, "Cu–O": 2.09}}, "ground_state": {"method": "r²SCAN", "program": "dft", "energy_above_hull_meV_per_atom": 9}, "notes_on_the_results": {"notes": ["The cell's spins were started in the antiferromagnetic order that was found for CuWO4. No other start was tried, so a lower state may exist, and a real alloy's spins may be disordered. The mixing energy is taken from each end member's own lowest state, which for MgWO4 has no moments.", "The search for the arrangement kept half of the Cu atoms on the sites of each direction of spin, as a random alloy has them on average. The cell is partly ordered, since its pairs' correlations miss a random alloy's by up to 0.31, so its mixing energy may differ from a random alloy's.", "The structure is the supercell's average, in MgWO4's symmetry, and the atoms lie up to 0.17 Å from its sites. A learned potential took the relaxation's first steps, and DFT finished it."]}, "run_times": {"this_property": ["r²SCAN single point, 3 runs (12 atoms): from 8 s (300 k-points) to 19 s (72 k-points, spin-polarised) on 4 vCPUs, summing to 39 s.", "r²SCAN single point (96 atoms, 48 k-points, spin-polarised): 8.2 min on 16 vCPUs (Intel Xeon).", "r²SCAN relaxation (12 atoms, 72 k-points, 7 steps): 10 s on 4 vCPUs (Intel Xeon 6975P-C).", "r²SCAN relaxation (96 atoms, 12 k-points, spin-polarised, 7 steps): 8.5 min on 16 vCPUs (Intel Xeon).", "r²SCAN single point with band energies, 3 runs (12 atoms, 72 k-points): from 5 s (bands at 30 k-points) to 30 s (bands at 163 k-points) on 4 vCPUs, summing to 40 s.", "r²SCAN single point with band energies, 2 runs (96 atoms, 48 k-points, spin-polarised): 11 min (bands at 120 k-points) and 21 min (bands at 46 k-points) on 16 vCPUs (Intel Xeon).", "r²SCAN+SOC single point with band energies (12 atoms, 48 k-points, bands at 14 k-points): 18 s on 4 vCPUs (Intel Xeon Platinum 8488C).", "The learned potential PET-MAD, first guess at the structure, which DFT may not use (12 atoms): 11 s on 4 vCPUs (AMD EPYC).", "r²SCAN single point, 7 runs (12 atoms): from 7 s (90 k-points, light settings) to 12 s (120 k-points, spin-polarised, light settings) on 4 vCPUs (AMD EPYC), summing to 68 s.", "r²SCAN single point, 19 runs (spin-polarised): from 8 s (24 atoms, 45 k-points, light settings) to 34 s (24 atoms, 144 k-points) on 16 vCPUs (AMD EPYC), summing to 4.4 min.", "r²SCAN relaxation, 5 runs (spin-polarised): from 16 s (12 atoms, 144 k-points, 8 steps) to 83 s (24 atoms, 144 k-points, 10 steps) on 16 vCPUs (AMD EPYC), summing to 3.8 min.", "r²SCAN single point with band energies, 3 runs (24 atoms, 144 k-points, spin-polarised): from 22 s (bands at 15 k-points) to 76 s (bands at 155 k-points) on 16 vCPUs (AMD EPYC), summing to 2.2 min.", "The learned potential PET-OMat, relaxations of the shaken end members, with the choice of their supercell (96 atoms): 86 s on 4 vCPUs (Intel Xeon).", "icet and the learned potential PET-OMat, search for a special quasirandom structure, and its relaxation to start DFT from, 2 runs (96 atoms): 66 to 92 s each on 4 vCPUs.", "HSE06 single point with band energies (96 atoms, 4 k-points, bands at 2 k-points, spin-polarised): 4.8 min on 32 vCPUs (Intel Xeon).", "Together these used 19 vCPU-hours.", "Of these, the runs added for a random alloy's supercell (methods run: r²SCAN, a learned potential, HSE06) used 19 vCPU-hours.", "A calculation may also rest on runs that weren't added for it.", "Its runs, timed or not, include those on its pure end members."]}}